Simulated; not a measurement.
{"pair": "K–Sr", "atomic_numbers": [19, 38], "series": ["Short-range repulsion between K and another atom", "Short-range repulsion between Sr and another atom"], "about": "The energy of two neutral atoms as they're pushed together, over that of the separate atoms in the same method. It sets how an ion scatters and slows in plasma etching, sputtering and implantation. Each value is that of the lowest electronic state found with the nuclei at rest. A real collision can be too fast to stay in that state, and can eject electrons, and in a solid the neighbours change the last few eV.", "method": "All-electron calculations in PySCF, spin-unrestricted, with scalar relativity (spin-free X2C), Gaussian nuclei, density fitting and no spin–orbit coupling. The basis is Dyall's uncontracted all-electron triple-zeta one, to which we added even-tempered diffuse functions, and d and f functions in its gaps. It has no counterpoise correction. Of the functionals, r²SCAN is the main one, and only ωB97M-V has a term for dispersion.", "search": "At each distance r²SCAN searched the spins and the numbers of filled σ, π, δ and φ orbitals, in the like double-zeta basis, with real orbitals and the symmetry C2v. It moved one electron at a time, tried the neighbouring distances' configurations and orbitals, and tried opposite spins on the two atoms. The other methods ranked up to twelve of its configurations within 2 eV of its lowest, in that basis. Its own lowest few and each of theirs were then run in the triple-zeta basis, where each method gives its lowest. They all start from r²SCAN's orbitals, so they can miss a state that it puts higher or lacks, as where Hartree–Fock would part the two spins further, or slide into another of the same symmetry. No solution's stability was tested, so one may be a saddle point, and too high. For each free atom, up to eight within 2 eV were run in every method. A d-block atom was also run from every high-spin filling of its s and d orbitals, and of their hybrids. Under about 100 eV, Hartree–Fock then made a like search of its own for the pair, and gives the lower of its two results. MP2 and CCSD(T) weren't run on that search's states.", "correlated_methods": "CCSD(T) is unrestricted MP2 in the triple-zeta basis, plus the difference between CCSD(T) and MP2 in the double-zeta one, without its highest empty orbitals. For the pair it's the lowest over the configurations that are lowest in r²SCAN, ωB97M-V or MP2. A run with an amplitude over 0.6 has broken down, and isn't counted, for the pair or for an atom. CCSD(T) also needs the same Hartree–Fock determinant in both bases. So under 100 eV it isn't given where a jump in the difference between their MP2 correlation energies suggests otherwise, as at about 0.2% of points. MP2 and CCSD(T) correlate the outer 29 of the 57 electrons, and are given only at distances where a gap still lies between those and the rest. In MP2 tests of four heavy pairs that freeze shallow shells, that raised the repulsion by up to 4% at 20 to 110 eV, and by up to 16% at a few eV.", "formulas": "ZBL, Kr–C and Molière aren't calculations of this pair. They're the general screened Coulomb formulas that simulators of sputtering and implantation use, with the last two on Firsov's screening length, as in SDTrimSP's manual (Mutzke et al., report IPP 2019-02).", "numerical_checks": "A sample of 89 pairs was searched again, about twice as widely. Atoms with open d shells are the hardest to search, and there is one such atom in 39 of those pairs, and two in 14. Of the sample's 1845 distances, the second search was over 0.05 eV lower at 5 (at worst by 0.08 eV, for Mg–La at 2.2 Å, or 4% of its energy of 2.11 eV), and the first at 4 (at worst by 0.12 eV, for Br–Zr at 2 Å, or 7.1% of its energy of -1.67 eV). At 24 test geometries of 12 pairs, a much finer grid, exact integrals on the same density, and dropping fewer nearly dependent functions each moved r²SCAN's repulsion by at most 0.004 eV, and at most 0.7%.", "lab_check": "This sort of pair hasn't been checked against measurements, which we have only for pairs of noble gases. Pairs of noble gases missed our check against 26 curves of 14 pairs, which were fitted to the scattering of fast beams between 1954 and 1974, and mostly come from one review (Leonas, Sov. Phys. Usp. 15, 266 (1973)). At the middles of those curves, from 0.4 to 78 eV, r²SCAN's closest approach is off by a mean 5.4% (the mark was 5%, the signed mean is +3.7% and the worst 13%), CCSD(T)'s by 5.4% and the ZBL formula's by 9.7%. In its changes between pairs, of a mean 0.61 Å, r²SCAN is off by 21% (the mark was a third), with the right sign in 219 of the 222 over 0.1 Å.", "free_atoms_in_r²SCAN": {"K": {"spin": 1, "highest_filled_level_eV": -2.59}, "Sr": {"spin": 0, "highest_filled_level_eV": -3.58}}, "energies_eV": [{"distance_Å": 0.25, "r²SCAN": 7882.1, "LDA": 7864.4, "PBE0": 7879.0, "ωB97M-V": 7884.0, "Hartree–Fock": 7893.3, "ZBL": 7859.2, "Kr–C": 7851.0, "Molière": 7804.1}, {"distance_Å": 0.3, "r²SCAN": 5167.3, "LDA": 5152.0, "PBE0": 5164.8, "ωB97M-V": 5169.2, "Hartree–Fock": 5177.5, "ZBL": 5122.4, "Kr–C": 5163.9, "Molière": 5297.7}, {"distance_Å": 0.35, "r²SCAN": 3597.2, "LDA": 3583.3, "PBE0": 3595.3, "ωB97M-V": 3599.3, "Hartree–Fock": 3608.5, "ZBL": 3482.9, "Kr–C": 3535.6, "Molière": 3764.5}, {"distance_Å": 0.4, "r²SCAN": 2562.6, "LDA": 2551.0, "PBE0": 2561.4, "ωB97M-V": 2564.7, "Hartree–Fock": 2573.8, "MP2": 2568.9, "CCSD(T)": 2569.9, "ZBL": 2447.8, "Kr–C": 2495.8, "Molière": 2763.3}, {"distance_Å": 0.45, "r²SCAN": 1816.7, "LDA": 1807.7, "PBE0": 1815.8, "ωB97M-V": 1818.6, "Hartree–Fock": 1824.7, "MP2": 1820.8, "CCSD(T)": 1821.6, "ZBL": 1766.7, "Kr–C": 1805.2, "Molière": 2076.8}, {"distance_Å": 0.5, "r²SCAN": 1325.2, "LDA": 1317.7, "PBE0": 1324.8, "ωB97M-V": 1327.1, "Hartree–Fock": 1332.4, "MP2": 1328.2, "CCSD(T)": 1329.2, "ZBL": 1303.3, "Kr–C": 1332.4, "Molière": 1588.5}, {"distance_Å": 0.6, "r²SCAN": 769.0, "LDA": 763.4, "PBE0": 769.1, "ωB97M-V": 771.1, "Hartree–Fock": 776.3, "MP2": 771.3, "CCSD(T)": 772.4, "ZBL": 746.8, "Kr–C": 762.2, "Molière": 964.3}, {"distance_Å": 0.7, "r²SCAN": 485.7, "LDA": 481.0, "PBE0": 486.0, "ωB97M-V": 487.9, "Hartree–Fock": 493.6, "MP2": 487.9, "CCSD(T)": 489.1, "ZBL": 450.8, "Kr–C": 458.9, "Molière": 605.5}, {"distance_Å": 0.8, "r²SCAN": 319.3, "LDA": 315.0, "PBE0": 319.6, "ωB97M-V": 321.2, "Hartree–Fock": 327.7, "MP2": 321.3, "CCSD(T)": 322.6, "ZBL": 282.8, "Kr–C": 287.2, "Molière": 389.0}, {"distance_Å": 0.9, "r²SCAN": 212.5, "LDA": 208.5, "PBE0": 212.7, "ωB97M-V": 214.1, "Hartree–Fock": 219.8, "MP2": 214.3, "CCSD(T)": 215.5, "ZBL": 182.8, "Kr–C": 185.1, "Molière": 254.1}, {"distance_Å": 1.0, "r²SCAN": 142.4, "LDA": 139.6, "PBE0": 142.9, "ωB97M-V": 144.3, "Hartree–Fock": 148.4, "MP2": 144.3, "CCSD(T)": 145.2, "ZBL": 121.1, "Kr–C": 122.1, "Molière": 168.1}, {"distance_Å": 1.1, "r²SCAN": 98.97, "LDA": 96.23, "PBE0": 99.3, "ωB97M-V": 100.4, "Hartree–Fock": 104.7, "MP2": 100.9, "CCSD(T)": 101.5, "ZBL": 81.86, "Kr–C": 81.98, "Molière": 112.4}, {"distance_Å": 1.2, "r²SCAN": 70.29, "LDA": 67.85, "PBE0": 70.56, "ωB97M-V": 71.54, "Hartree–Fock": 76.22, "MP2": 72.19, "CCSD(T)": 72.79, "ZBL": 56.35, "Kr–C": 55.79, "Molière": 75.73}, {"distance_Å": 1.3, "r²SCAN": 49.97, "LDA": 47.92, "PBE0": 50.23, "ωB97M-V": 51.09, "Hartree–Fock": 55.37, "MP2": 51.33, "CCSD(T)": 51.86, "ZBL": 39.43, "Kr–C": 38.38, "Molière": 51.4}, {"distance_Å": 1.4, "r²SCAN": 36.07, "LDA": 34.33, "PBE0": 36.33, "ωB97M-V": 37.1, "Hartree–Fock": 40.61, "MP2": 37.34, "CCSD(T)": 37.8, "ZBL": 28.0, "Kr–C": 26.64, "Molière": 35.09}, {"distance_Å": 1.5, "r²SCAN": 26.31, "LDA": 24.79, "PBE0": 26.55, "ωB97M-V": 27.18, "Hartree–Fock": 30.14, "MP2": 27.5, "CCSD(T)": 27.86, "ZBL": 20.16, "Kr–C": 18.61, "Molière": 24.08}, {"distance_Å": 1.6, "r²SCAN": 19.35, "LDA": 17.97, "PBE0": 19.52, "ωB97M-V": 20.07, "Hartree–Fock": 22.57, "MP2": 20.47, "CCSD(T)": 20.73, "ZBL": 14.7, "Kr–C": 13.08, "Molière": 16.6}, {"distance_Å": 1.8, "r²SCAN": 10.7, "LDA": 9.697, "PBE0": 10.89, "ωB97M-V": 11.34, "Hartree–Fock": 12.93, "MP2": 11.8, "CCSD(T)": 11.87, "ZBL": 8.08, "Kr–C": 6.555, "Molière": 7.978}, {"distance_Å": 2.0, "r²SCAN": 6.201, "LDA": 5.529, "PBE0": 6.404, "ωB97M-V": 6.713, "Hartree–Fock": 7.844, "MP2": 6.822, "CCSD(T)": 6.894, "ZBL": 4.619, "Kr–C": 3.331, "Molière": 3.882}, {"distance_Å": 2.2, "r²SCAN": 3.727, "LDA": 3.336, "PBE0": 3.95, "ωB97M-V": 4.201, "Hartree–Fock": 5.038, "MP2": 4.415, "CCSD(T)": 4.44, "ZBL": 2.726, "Kr–C": 1.711, "Molière": 1.908}, {"distance_Å": 2.4, "r²SCAN": 2.388, "LDA": 2.166, "PBE0": 2.609, "ωB97M-V": 2.849, "Hartree–Fock": 3.378, "MP2": 3.044, "CCSD(T)": 2.996, "ZBL": 1.65, "Kr–C": 0.887, "Molière": 0.945}, {"distance_Å": 2.6, "r²SCAN": 1.602, "LDA": 1.486, "PBE0": 1.81, "ωB97M-V": 2.065, "Hartree–Fock": 2.39, "MP2": 2.158, "CCSD(T)": 2.135, "ZBL": 1.019, "Kr–C": 0.463, "Molière": 0.472}, {"distance_Å": 2.8, "r²SCAN": 1.097, "LDA": 1.048, "PBE0": 1.284, "ωB97M-V": 1.453, "Hartree–Fock": 1.749, "MP2": 1.516, "CCSD(T)": 1.498, "ZBL": 0.639, "Kr–C": 0.243, "Molière": 0.237}, {"distance_Å": 3.0, "r²SCAN": 0.759, "LDA": 0.647, "PBE0": 0.916, "ωB97M-V": 0.945, "Hartree–Fock": 1.305, "MP2": 1.028, "CCSD(T)": 1.01, "ZBL": 0.406, "Kr–C": 0.128, "Molière": 0.12}, {"distance_Å": 3.25, "r²SCAN": 0.435, "LDA": 0.225, "PBE0": 0.447, "ωB97M-V": 0.484, "Hartree–Fock": 0.887, "MP2": 0.591, "CCSD(T)": 0.527, "ZBL": 0.233, "Kr–C": 0.058, "Molière": 0.051}, {"distance_Å": 3.5, "r²SCAN": 0.111, "LDA": -0.039, "PBE0": 0.134, "ωB97M-V": 0.188, "Hartree–Fock": 0.527, "MP2": 0.314, "CCSD(T)": 0.214, "ZBL": 0.135, "Kr–C": 0.026, "Molière": 0.022}, {"distance_Å": 3.75, "r²SCAN": -0.091, "LDA": -0.188, "PBE0": -0.056, "ωB97M-V": 0.016, "Hartree–Fock": 0.286, "MP2": 0.153, "CCSD(T)": 0.038, "ZBL": 0.079, "Kr–C": 0.012, "Molière": 0.01}, {"distance_Å": 4.0, "r²SCAN": -0.202, "LDA": -0.257, "PBE0": -0.158, "ωB97M-V": -0.071, "Hartree–Fock": 0.136, "MP2": 0.072, "CCSD(T)": -0.056, "ZBL": 0.047, "Kr–C": 0.006, "Molière": 0.004}], "closest_approach": {"about": "The turning point of a head-on collision with that energy in the centre-of-mass frame, by interpolating each method's energies.", "values": [{"energy_eV": 1, "distance_Å": {"r²SCAN": 2.851, "LDA": 2.823, "PBE0": 2.954, "ωB97M-V": 2.976, "Hartree–Fock": 3.178, "MP2": 3.013, "CCSD(T)": 3.004, "ZBL": 2.608, "Kr–C": 2.363, "Molière": 2.384}, "formulas'_errors_in_%_of_r²SCAN's_distance": {"ZBL": -8.5, "Kr–C": -17.1, "Molière": -16.4}, "of_the_methods_but_Hartree–Fock": {"spread_in_%_of_r²SCAN's_distance": 6.7, "against_ZBL": "all stop the atoms farther apart"}}, {"energy_eV": 3, "distance_Å": {"r²SCAN": 2.294, "LDA": 2.247, "PBE0": 2.33, "ωB97M-V": 2.371, "Hartree–Fock": 2.466, "MP2": 2.408, "CCSD(T)": 2.399, "ZBL": 2.163, "Kr–C": 2.031, "Molière": 2.072}, "formulas'_errors_in_%_of_r²SCAN's_distance": {"ZBL": -5.7, "Kr–C": -11.5, "Molière": -9.7}, "of_the_methods_but_Hartree–Fock": {"spread_in_%_of_r²SCAN's_distance": 7.0, "against_ZBL": "all stop the atoms farther apart"}}, {"energy_eV": 10, "distance_Å": {"r²SCAN": 1.824, "LDA": 1.79, "PBE0": 1.831, "ωB97M-V": 1.846, "Hartree–Fock": 1.9, "MP2": 1.859, "CCSD(T)": 1.861, "ZBL": 1.727, "Kr–C": 1.677, "Molière": 1.738}, "formulas'_errors_in_%_of_r²SCAN's_distance": {"ZBL": -5.3, "Kr–C": -8.0, "Molière": -4.7}, "of_the_methods_but_Hartree–Fock": {"spread_in_%_of_r²SCAN's_distance": 3.9, "against_ZBL": "all stop the atoms farther apart"}}, {"energy_eV": 30, "distance_Å": {"r²SCAN": 1.458, "LDA": 1.441, "PBE0": 1.461, "ωB97M-V": 1.468, "Hartree–Fock": 1.502, "MP2": 1.471, "CCSD(T)": 1.475, "ZBL": 1.38, "Kr–C": 1.367, "Molière": 1.441}, "formulas'_errors_in_%_of_r²SCAN's_distance": {"ZBL": -5.4, "Kr–C": -6.2, "Molière": -1.1}, "of_the_methods_but_Hartree–Fock": {"spread_in_%_of_r²SCAN's_distance": 2.3, "against_ZBL": "all stop the atoms farther apart"}}, {"energy_eV": 100, "distance_Å": {"r²SCAN": 1.097, "LDA": 1.089, "PBE0": 1.098, "ωB97M-V": 1.101, "Hartree–Fock": 1.114, "MP2": 1.102, "CCSD(T)": 1.104, "ZBL": 1.048, "Kr–C": 1.05, "Molière": 1.129}, "formulas'_errors_in_%_of_r²SCAN's_distance": {"ZBL": -4.4, "Kr–C": -4.3, "Molière": 2.9}, "of_the_methods_but_Hartree–Fock": {"spread_in_%_of_r²SCAN's_distance": 1.4, "against_ZBL": "all stop the atoms farther apart"}}, {"energy_eV": 300, "distance_Å": {"r²SCAN": 0.815, "LDA": 0.812, "PBE0": 0.815, "ωB97M-V": 0.817, "Hartree–Fock": 0.822, "MP2": 0.817, "CCSD(T)": 0.818, "ZBL": 0.787, "Kr–C": 0.79, "Molière": 0.861}, "formulas'_errors_in_%_of_r²SCAN's_distance": {"ZBL": -3.5, "Kr–C": -3.0, "Molière": 5.6}, "of_the_methods_but_Hartree–Fock": {"spread_in_%_of_r²SCAN's_distance": 0.7, "against_ZBL": "all stop the atoms farther apart"}}, {"energy_eV": 1000, "distance_Å": {"r²SCAN": 0.549, "LDA": 0.548, "PBE0": 0.549, "ωB97M-V": 0.55, "Hartree–Fock": 0.551, "MP2": 0.55, "CCSD(T)": 0.55, "ZBL": 0.546, "Kr–C": 0.55, "Molière": 0.592}, "formulas'_errors_in_%_of_r²SCAN's_distance": {"ZBL": -0.6, "Kr–C": 0.1, "Molière": 7.8}, "of_the_methods_but_Hartree–Fock": {"spread_in_%_of_r²SCAN's_distance": 0.3, "against_ZBL": "all stop the atoms farther apart"}}, {"energy_eV": 3000, "distance_Å": {"r²SCAN": 0.3766, "LDA": 0.376, "PBE0": 0.3766, "ωB97M-V": 0.3767, "Hartree–Fock": 0.3772, "ZBL": 0.3706, "Kr–C": 0.3731, "Molière": 0.3863}, "formulas'_errors_in_%_of_r²SCAN's_distance": {"ZBL": -1.6, "Kr–C": -0.9, "Molière": 2.6}, "of_the_methods_but_Hartree–Fock": {"spread_in_%_of_r²SCAN's_distance": 0.2, "against_ZBL": "all stop the atoms farther apart"}}]}, "momentum_transfer_cross_section": {"about": "The classical scattering integral of 1 − cos θ over the impact area, at that energy in the centre-of-mass frame, by our own quadrature. A calculated curve counts only where it's positive, so the pair's attraction is left out. The nuclear stopping is the energy that the moving atom loses to one at rest, integrated over the impact area, and so is that area times half its loss in a head-on collision. It's for the elements' mean masses, and leaves out electronic stopping.", "values": [{"energy_eV": 100, "area_Å²": {"r²SCAN": 4.53, "LDA": 4.45, "PBE0": 4.53, "ωB97M-V": 4.57, "Hartree–Fock": 4.72, "MP2": 4.58, "CCSD(T)": 4.6, "ZBL": 4.09, "Kr–C": 4.09, "Molière": 4.67}, "formulas'_errors_in_%_of_r²SCAN's_area": {"ZBL": -9.7, "Kr–C": -9.7, "Molière": 3.1}, "nuclear_stopping": {"K on Sr": {"energy_in_the_laboratory_eV": 145, "eV_Å²": {"r²SCAN": 279.0, "ZBL": 252.0}}, "Sr on K": {"energy_in_the_laboratory_eV": 324, "eV_Å²": {"r²SCAN": 626.0, "ZBL": 565.0}}}}, {"energy_eV": 300, "area_Å²": {"r²SCAN": 2.58, "LDA": 2.55, "PBE0": 2.58, "ωB97M-V": 2.59, "Hartree–Fock": 2.63, "MP2": 2.59, "CCSD(T)": 2.6, "ZBL": 2.38, "Kr–C": 2.4, "Molière": 2.83}, "formulas'_errors_in_%_of_r²SCAN's_area": {"ZBL": -7.7, "Kr–C": -6.9, "Molière": 9.7}, "nuclear_stopping": {"K on Sr": {"energy_in_the_laboratory_eV": 434, "eV_Å²": {"r²SCAN": 477.0, "ZBL": 440.0}}, "Sr on K": {"energy_in_the_laboratory_eV": 972, "eV_Å²": {"r²SCAN": 1070.0, "ZBL": 986.0}}}}, {"energy_eV": 1000, "area_Å²": {"r²SCAN": 1.24, "LDA": 1.23, "PBE0": 1.24, "ωB97M-V": 1.24, "Hartree–Fock": 1.25, "MP2": 1.24, "CCSD(T)": 1.24, "ZBL": 1.2, "Kr–C": 1.21, "Molière": 1.43}, "formulas'_errors_in_%_of_r²SCAN's_area": {"ZBL": -3.3, "Kr–C": -2.0, "Molière": 15.6}, "nuclear_stopping": {"K on Sr": {"energy_in_the_laboratory_eV": 1446, "eV_Å²": {"r²SCAN": 764.0, "ZBL": 738.0}}, "Sr on K": {"energy_in_the_laboratory_eV": 3241, "eV_Å²": {"r²SCAN": 1710.0, "ZBL": 1650.0}}}}, {"energy_eV": 3000, "area_Å²": {"r²SCAN": 0.592, "LDA": 0.59, "PBE0": 0.591, "ωB97M-V": 0.592, "Hartree–Fock": 0.593, "ZBL": 0.579, "Kr–C": 0.588, "Molière": 0.659}, "formulas'_errors_in_%_of_r²SCAN's_area": {"ZBL": -2.1, "Kr–C": -0.6, "Molière": 11.3}, "nuclear_stopping": {"K on Sr": {"energy_in_the_laboratory_eV": 4339, "eV_Å²": {"r²SCAN": 1100.0, "ZBL": 1070.0}}, "Sr on K": {"energy_in_the_laboratory_eV": 9723, "eV_Å²": {"r²SCAN": 2450.0, "ZBL": 2400.0}}}}]}, "electronic_states": {"about": "In r²SCAN. The screening is the energy as a share of the bare nuclei's repulsion. The spin is the excess of electrons with one spin over those with the other, or 2S. Where S² is well over S(S + 1), the determinant mixes several spin states, and its spin needn't be the true ground state's. Other methods' spins are given where their lowest configuration's differs. A dipole is positive if the second atom's end is. The next configuration's energy is over the lowest's, and is given only where one that was run lies within 1 eV. It has to differ in its numbers of σ, π, δ or φ electrons, or of doubly filled orbitals.", "values": [{"distance_Å": 0.25, "screening": 0.19, "electrons": "24 σ, 25 π, 8 δ", "spin": 1, "S²": 0.77, "highest_filled_level_eV": -3.15, "dipole_D": 3.15, "next_configuration_eV": 0.98, "starts_tried": 12}, {"distance_Å": 0.3, "screening": 0.149, "electrons": "24 σ, 25 π, 8 δ", "spin": 1, "S²": 0.79, "highest_filled_level_eV": -3.04, "dipole_D": 2.37, "next_configuration_eV": 0.96, "starts_tried": 14}, {"distance_Å": 0.35, "screening": 0.121, "electrons": "24 σ, 25 π, 8 δ", "spin": 1, "S²": 0.82, "highest_filled_level_eV": -2.82, "dipole_D": 1.6, "next_configuration_eV": 0.42, "starts_tried": 14}, {"distance_Å": 0.4, "screening": 0.0986, "electrons": "25 σ, 24 π, 8 δ", "spin": 1, "S²": 0.75, "highest_filled_level_eV": -2.92, "dipole_D": 0.42, "starts_tried": 7}, {"distance_Å": 0.45, "screening": 0.0786, "electrons": "25 σ, 24 π, 8 δ", "spin": 1, "S²": 0.75, "highest_filled_level_eV": -2.7, "dipole_D": 0.0, "starts_tried": 6}, {"distance_Å": 0.5, "screening": 0.0637, "electrons": "25 σ, 24 π, 8 δ", "spin": 1, "S²": 0.75, "highest_filled_level_eV": -2.68, "dipole_D": 0.06, "starts_tried": 6}, {"distance_Å": 0.6, "screening": 0.0444, "electrons": "25 σ, 24 π, 8 δ", "spin": 1, "S²": 0.75, "highest_filled_level_eV": -2.68, "dipole_D": 0.11, "next_configuration_eV": 0.9, "starts_tried": 6}, {"distance_Å": 0.7, "screening": 0.0327, "electrons": "25 σ, 24 π, 8 δ", "spin": 1, "S²": 0.75, "highest_filled_level_eV": -2.68, "dipole_D": 0.07, "next_configuration_eV": 0.11, "starts_tried": 6}, {"distance_Å": 0.8, "screening": 0.0246, "electrons": "24 σ, 25 π, 8 δ", "spin": 1, "S²": 0.76, "highest_filled_level_eV": -2.56, "dipole_D": 0.96, "next_configuration_eV": 0.43, "starts_tried": 14}, {"distance_Å": 0.9, "screening": 0.0184, "electrons": "24 σ, 25 π, 8 δ", "spin": 1, "S²": 1.08, "highest_filled_level_eV": -2.94, "dipole_D": 0.94, "spin_in_other_methods": {"Hartree–Fock": 5}, "next_configuration_eV": 0.02, "starts_tried": 21}, {"distance_Å": 1.0, "screening": 0.0137, "electrons": "25 σ, 26 π, 6 δ", "spin": 5, "S²": 8.75, "highest_filled_level_eV": -3.79, "dipole_D": 1.17, "spin_in_other_methods": {"LDA": 1}, "next_configuration_eV": 0.36, "starts_tried": 24}, {"distance_Å": 1.1, "screening": 0.0105, "electrons": "27 σ, 24 π, 6 δ", "spin": 3, "S²": 3.79, "highest_filled_level_eV": -3.18, "dipole_D": -0.29, "spin_in_other_methods": {"Hartree–Fock": 5}, "next_configuration_eV": 0.02, "starts_tried": 25}, {"distance_Å": 1.2, "screening": 0.00811, "electrons": "28 σ, 24 π, 5 δ", "spin": 1, "S²": 0.76, "highest_filled_level_eV": -3.17, "dipole_D": -0.71, "spin_in_other_methods": {"Hartree–Fock": 3}, "next_configuration_eV": 0.11, "starts_tried": 23}, {"distance_Å": 1.3, "screening": 0.00625, "electrons": "28 σ, 24 π, 5 δ", "spin": 1, "S²": 0.75, "highest_filled_level_eV": -2.48, "dipole_D": -0.12, "next_configuration_eV": 0.44, "starts_tried": 19}, {"distance_Å": 1.4, "screening": 0.00486, "electrons": "28 σ, 24 π, 5 δ", "spin": 1, "S²": 0.75, "highest_filled_level_eV": -2.04, "dipole_D": 0.23, "next_configuration_eV": 0.22, "starts_tried": 21}, {"distance_Å": 1.5, "screening": 0.0038, "electrons": "28 σ, 24 π, 5 δ", "spin": 1, "S²": 0.76, "highest_filled_level_eV": -1.82, "dipole_D": 0.37, "next_configuration_eV": 0.09, "starts_tried": 18}, {"distance_Å": 1.6, "screening": 0.00298, "electrons": "28 σ, 24 π, 5 δ", "spin": 1, "S²": 0.76, "highest_filled_level_eV": -1.71, "dipole_D": 0.34, "next_configuration_eV": 0.01, "starts_tried": 18}, {"distance_Å": 1.8, "screening": 0.00185, "electrons": "28 σ, 25 π, 4 δ", "spin": 1, "S²": 0.8, "highest_filled_level_eV": -1.98, "dipole_D": -1.74, "next_configuration_eV": 0.1, "starts_tried": 19}, {"distance_Å": 2.0, "screening": 0.00119, "electrons": "28 σ, 25 π, 4 δ", "spin": 1, "S²": 0.81, "highest_filled_level_eV": -1.69, "dipole_D": -1.47, "next_configuration_eV": 0.2, "starts_tried": 19}, {"distance_Å": 2.2, "screening": 0.000789, "electrons": "28 σ, 25 π, 4 δ", "spin": 1, "S²": 0.88, "highest_filled_level_eV": -2.07, "dipole_D": -1.86, "next_configuration_eV": 0.33, "starts_tried": 18}, {"distance_Å": 2.4, "screening": 0.000551, "electrons": "28 σ, 25 π, 4 δ", "spin": 1, "S²": 0.9, "highest_filled_level_eV": -2.24, "dipole_D": -2.55, "next_configuration_eV": 0.38, "starts_tried": 18}, {"distance_Å": 2.6, "screening": 0.000401, "electrons": "28 σ, 25 π, 4 δ", "spin": 1, "S²": 0.92, "highest_filled_level_eV": -2.27, "dipole_D": -3.02, "next_configuration_eV": 0.36, "starts_tried": 18}, {"distance_Å": 2.8, "screening": 0.000295, "electrons": "28 σ, 25 π, 4 δ", "spin": 1, "S²": 0.93, "highest_filled_level_eV": -2.21, "dipole_D": -3.3, "next_configuration_eV": 0.27, "starts_tried": 18}, {"distance_Å": 3.0, "screening": 0.000219, "electrons": "28 σ, 25 π, 4 δ", "spin": 1, "S²": 0.94, "highest_filled_level_eV": -2.12, "dipole_D": -3.49, "next_configuration_eV": 0.14, "starts_tried": 18}, {"distance_Å": 3.25, "screening": 0.000136, "electrons": "29 σ, 24 π, 4 δ", "spin": 1, "S²": 0.79, "highest_filled_level_eV": -2.49, "dipole_D": -1.24, "next_configuration_eV": 0.06, "starts_tried": 18}, {"distance_Å": 3.5, "screening": 3.73e-05, "electrons": "29 σ, 24 π, 4 δ", "spin": 1, "S²": 0.79, "highest_filled_level_eV": -2.48, "dipole_D": -1.64, "next_configuration_eV": 0.24, "starts_tried": 18}, {"distance_Å": 3.75, "screening": -3.3e-05, "electrons": "29 σ, 24 π, 4 δ", "spin": 1, "S²": 0.79, "highest_filled_level_eV": -2.49, "dipole_D": -1.91, "next_configuration_eV": 0.4, "starts_tried": 14}, {"distance_Å": 4.0, "screening": -7.78e-05, "electrons": "29 σ, 24 π, 4 δ", "spin": 1, "S²": 0.79, "highest_filled_level_eV": -2.52, "dipole_D": -2.09, "next_configuration_eV": 0.54, "starts_tried": 14}]}, "convergence_with_the_basis": [{"distance_Å": 0.4, "r²SCAN_eV": {"double_zeta": 2579.7, "triple_zeta": 2562.6, "quadruple_zeta": 2561.2}, "triple_over_quadruple_in_%": 0.1}, {"distance_Å": 0.8, "r²SCAN_eV": {"double_zeta": 323.8, "triple_zeta": 319.3, "quadruple_zeta": 318.7}, "triple_over_quadruple_in_%": 0.2}, {"distance_Å": 1.5, "r²SCAN_eV": {"double_zeta": 26.8, "triple_zeta": 26.31, "quadruple_zeta": 26.17}, "triple_over_quadruple_in_%": 0.6}, {"distance_Å": 2.4, "r²SCAN_eV": {"double_zeta": 2.461, "triple_zeta": 2.388, "quadruple_zeta": 2.359}, "triple_over_quadruple_in_%": 1.2}], "against_VASP": {"about": "How close VASP's PAW files can come. These are other runs than those above: r²SCAN without spin and with Fermi smearing of 0.3 eV, for the pair and its atoms, so that both codes treat spin and occupations alike. The values are free energies. VASP had its PBE-made files, a cubic box of 11 Å and the stated cutoff. Its error is against PySCF with all electrons, and includes those of its frozen cores, its overlapping spheres, its cutoff and its box, and that of PySCF's basis. The box's reached 3.5% in tests with Cs, at 3 eV. VASP's error is given as a percentage only where the all-electron repulsion is over 3 eV. A null is a run that didn't converge or finish, as VASP's may not where its spheres overlap far.", "values": [{"distance_Å": 0.9, "all_electrons_eV": 212.3, "VASP_eV": {"K_pv and Sr_sv at 400 eV": 212.7, "K_sv and Sr_sv at 400 eV": 140.4, "K_sv_GW and Sr_sv_GW at 900 eV": 213.7}, "error_in_%": {"K_pv and Sr_sv at 400 eV": 0.2, "K_sv and Sr_sv at 400 eV": -33.9, "K_sv_GW and Sr_sv_GW at 900 eV": 0.7}}, {"distance_Å": 1.0, "all_electrons_eV": 142.8, "VASP_eV": {"K_pv and Sr_sv at 400 eV": 152.9, "K_sv and Sr_sv at 400 eV": 83.75, "K_sv_GW and Sr_sv_GW at 900 eV": 149.4}, "error_in_%": {"K_pv and Sr_sv at 400 eV": 7.1, "K_sv and Sr_sv at 400 eV": -41.3, "K_sv_GW and Sr_sv_GW at 900 eV": 4.6}}, {"distance_Å": 1.1, "all_electrons_eV": 98.99, "VASP_eV": {"K_pv and Sr_sv at 400 eV": 114.6, "K_sv and Sr_sv at 400 eV": 66.38, "K_sv_GW and Sr_sv_GW at 900 eV": 105.6}, "error_in_%": {"K_pv and Sr_sv at 400 eV": 15.8, "K_sv and Sr_sv at 400 eV": -32.9, "K_sv_GW and Sr_sv_GW at 900 eV": 6.7}}, {"distance_Å": 1.2, "all_electrons_eV": 70.17, "VASP_eV": {"K_pv and Sr_sv at 400 eV": 87.48, "K_sv and Sr_sv at 400 eV": 68.05, "K_sv_GW and Sr_sv_GW at 900 eV": 74.88}, "error_in_%": {"K_pv and Sr_sv at 400 eV": 24.7, "K_sv and Sr_sv at 400 eV": -3.0, "K_sv_GW and Sr_sv_GW at 900 eV": 6.7}}, {"distance_Å": 1.3, "all_electrons_eV": 49.84, "VASP_eV": {"K_pv and Sr_sv at 400 eV": 66.15, "K_sv and Sr_sv at 400 eV": 57.97, "K_sv_GW and Sr_sv_GW at 900 eV": 52.93}, "error_in_%": {"K_pv and Sr_sv at 400 eV": 32.7, "K_sv and Sr_sv at 400 eV": 16.3, "K_sv_GW and Sr_sv_GW at 900 eV": 6.2}}, {"distance_Å": 1.4, "all_electrons_eV": 35.85, "VASP_eV": {"K_pv and Sr_sv at 400 eV": 49.27, "K_sv and Sr_sv at 400 eV": 42.84, "K_sv_GW and Sr_sv_GW at 900 eV": 37.52}, "error_in_%": {"K_pv and Sr_sv at 400 eV": 37.4, "K_sv and Sr_sv at 400 eV": 19.5, "K_sv_GW and Sr_sv_GW at 900 eV": 4.7}}, {"distance_Å": 1.5, "all_electrons_eV": 26.02, "VASP_eV": {"K_pv and Sr_sv at 400 eV": 36.06, "K_sv and Sr_sv at 400 eV": 30.57, "K_sv_GW and Sr_sv_GW at 900 eV": 26.72}, "error_in_%": {"K_pv and Sr_sv at 400 eV": 38.6, "K_sv and Sr_sv at 400 eV": 17.5, "K_sv_GW and Sr_sv_GW at 900 eV": 2.7}}, {"distance_Å": 1.6, "all_electrons_eV": 19.0, "VASP_eV": {"K_pv and Sr_sv at 400 eV": 26.04, "K_sv and Sr_sv at 400 eV": 21.64, "K_sv_GW and Sr_sv_GW at 900 eV": 19.2}, "error_in_%": {"K_pv and Sr_sv at 400 eV": 37.0, "K_sv and Sr_sv at 400 eV": 13.9, "K_sv_GW and Sr_sv_GW at 900 eV": 1.0}}, {"distance_Å": 1.8, "all_electrons_eV": 10.34, "VASP_eV": {"K_pv and Sr_sv at 400 eV": 13.42, "K_sv and Sr_sv at 400 eV": 11.14, "K_sv_GW and Sr_sv_GW at 900 eV": 10.32}, "error_in_%": {"K_pv and Sr_sv at 400 eV": 29.8, "K_sv and Sr_sv at 400 eV": 7.8, "K_sv_GW and Sr_sv_GW at 900 eV": -0.2}}, {"distance_Å": 2.0, "all_electrons_eV": 5.845, "VASP_eV": {"K_pv and Sr_sv at 400 eV": 7.124, "K_sv and Sr_sv at 400 eV": 6.134, "K_sv_GW and Sr_sv_GW at 900 eV": 5.857}, "error_in_%": {"K_pv and Sr_sv at 400 eV": 21.9, "K_sv and Sr_sv at 400 eV": 5.0, "K_sv_GW and Sr_sv_GW at 900 eV": 0.2}}, {"distance_Å": 2.2, "all_electrons_eV": 3.485, "VASP_eV": {"K_pv and Sr_sv at 400 eV": 4.017, "K_sv and Sr_sv at 400 eV": 3.611, "K_sv_GW and Sr_sv_GW at 900 eV": 3.516}, "error_in_%": {"K_pv and Sr_sv at 400 eV": 15.3, "K_sv and Sr_sv at 400 eV": 3.6, "K_sv_GW and Sr_sv_GW at 900 eV": 0.9}}]}, "run_times": ["a free atom's levels in PySCF, in r²SCAN and then Hartree–Fock, to choose its frozen core, 2 runs (1 atoms): 3 s each on 16 vCPUs (AMD EPYC).", "all-electron runs of a free atom in PySCF: a search of its configurations in r²SCAN, and then LDA, PBE0, ωB97M-V, Hartree–Fock, MP2 and CCSD(T), 2 runs (1 atoms): 12 to 43 s each on 16 vCPUs (AMD EPYC).", "all-electron runs of the pair at each distance in PySCF: a search of its configurations in r²SCAN, and then LDA, PBE0, ωB97M-V, Hartree–Fock, MP2 and CCSD(T) (2 atoms): 3,189 s on 32 vCPUs (AMD EPYC).", "a search of the pair's configurations, in all-electron Hartree–Fock in PySCF (2 atoms): 1,638 s on 16 vCPUs (Intel Xeon).", "all-electron r²SCAN single points without spin in PySCF, of the pair and its atoms (2 atoms): 92 s on 16 vCPUs (AMD EPYC)."]}